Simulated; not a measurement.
{"formula": "FeSe2", "space_group": "Cmce", "property": "orbital make-up of the electronic states", "method": {"name": "r²SCAN+rVV10, with Löwdin's projections of the states", "program": "our DFT code", "known_error": "In our tests on 61 crystals, our DFT code and VASP agreed within 0.05 eV on a centre and 1 point on a share nine times in ten, but another choice of orbitals often changes a share by 10 to 60% of itself, and typically moves a centre by 0.1 eV, or by 0.3 for an early metal's d and 0.7 for a metal's p."}, "notes": ["Our DFT code projects the states on free atoms' orbitals, made orthogonal by Löwdin's method, and our own script averages over energy, so counts and shares are approximate.", "A shell's centre is the mean energy of the middle 80% of its filled states, over all its element's atoms, and its marks are the means around their 10% and 90% points. Its count includes its share of the bonds, so a formally empty shell has one too.", "Energies are from the Fermi level, and states are counted down to −12 eV, or −17 for Se 4p. A shell may have gaps between its marks, so its centre is a mean and needn't be a level. Weight in a distant band can pull a mark far out, and the centre too.", "Densities of states are of both spins, and are converged to about 5%, except beside narrow peaks and in dips. Those at the Fermi level are averaged over about 0.1 eV, so beside a steep edge they take in its tail.", "The rest of the states lies in shells that aren't named, such as most elements' outer s, or in no orbital, as between the atoms. Most metals' empty p shells aren't projected on, so their neighbours' counts and shares take in part of that weight.", "These states are calculated without spin–orbit coupling, which would split Se 4p.", "The remaining notes are on the crystal's structure and ground state.", "Without a U, r²SCAN+rVV10 can turn an insulating sulfide or selenide with moments into a metal, as r²SCAN did GaV₄S₈ in our tests, though most such metals had no gap in HSE06 either.", "r²SCAN+rVV10 can give a metal moments that are too large, or that the real one lacks, and can choose the wrong order."], "caution": "The crystal's structure or ground state is in some doubt; see the notes after the results.", "values": {"filled_shells": {"Fe 3d": {"electrons_per_atom": 6.5, "centre_eV": -3.0, "lower_mark_eV": -4.9, "upper_mark_eV": -0.6}, "Se 4p": {"electrons_per_atom": 4.4, "centre_eV": -3.48, "lower_mark_eV": -5.7, "upper_mark_eV": -1.1}}, "states_at_the_fermi_level_per_eV_per_atom": 0.62, "mean_states_per_eV_per_atom_in_ranges_from_the_fermi_level": {"−1.5 to 0 eV": 0.58, "−0.3 to 0 eV": 0.66, "0 to 0.3 eV": 0.63, "0 to 1.5 eV": 0.84}, "shares_at_the_fermi_level_percent": {"Fe 3d": 56, "Se 4p": 40, "the rest": 3}, "states_at_the_fermi_level_per_eV_per_atom_of_its_element": {"Fe 3d": 1.04, "Se 4p": 0.37}}, "structure": {"cell": {"a": 3.544, "b": 5.817, "c": 11.546}, "sites": [["Fe", "4a", 0, 0, 0], ["Se", "8f", 0, 0.1602, 0.3814]], "relaxed_in": "r²SCAN+rVV10", "starting_structure": "a calculated one from the Alexandria database"}, "ground_state": {"method": "r²SCAN+rVV10", "program": "our DFT code", "energy_above_hull_meV_per_atom": 100, "magnetic_order": "antiferromagnetic", "kind_of_order_is_decided_in_this_method": false}, "notes_on_the_results": {"notes": ["Within 1.5 eV of the Fermi level the density of states, per eV and atom and averaged over about 0.1 eV, is highest (1.28) at +0.95 eV. Within 1.5 eV of the Fermi level it is lowest (0.49) at −0.50 eV.", "The remaining notes are on the crystal's structure and ground state.", "The crystal's relaxation began in space group Pnma with 12 atoms in the primitive cell, and ended within 0.03 Å of the higher symmetry of space group Cmce.", "The crystal lies 100 meV per atom above another structure of this formula, a measured one (COD 9017436) in space group Pnnm.", "The magnetic order is undecided, since the lowest states are too close to rank with confidence.", "In its magnetic order, a distortion strains the crystal by up to 0.3% and shifts atoms by up to 0.02 Å, which is averaged out in the structure that is given."]}, "run_times": {"this_property": ["Our DFT code, r²SCAN+rVV10 single point with density of states, with its SCF unconverged (24 atoms, 108 k-points, 726-point k-mesh for the density of states, spin-polarised): 13 min on 16 vCPUs (Intel Xeon).", "Our DFT code, r²SCAN+rVV10 single point with density of states (24 atoms, 108 k-points, 726-point k-mesh for the density of states, spin-polarised): 13 min on 32 vCPUs (Intel Xeon).", "Together these used 11 vCPU-hours."]}}